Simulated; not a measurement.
{"formula": "RbPaSeS2", "space_group": "P4/mmm", "property": "electric field gradients and quadrupole couplings", "method": {"name": "r²SCAN+rVV10", "program": "dft", "known_error": "In our tests on 74 crystals, 83 quadrupole couplings of various elements lay typically 10% from the measured ones, and within 25% four times in five, though small ones can be far off."}, "notes": ["The gradients are for atoms at rest. Vzz is the tensor's principal value of largest size. A coupling is the size of eQVzz/h, for the isotope's tabulated quadrupole moment Q (Stone, IAEA, INDC(NDS)-0833, 2021). The gradients are calculated with harder PAW data than usual, which can change the gradients at elements other than Pa by about a tenth.", "Spin–orbit coupling is left out, which can move the gradients at and beside Pa. In our tests it moved some heavy elements' by next to nothing, and Bi's in Bi₂Se₃ by over half.", "The remaining notes are on the crystal's structure and ground state.", "Few compounds of Pa have been made, so a missing competing phase is likelier than usual.", "The gap in r²SCAN+rVV10 is typically 20 to 30% too narrow, by our tests.", "With spin–orbit coupling a gap in r²SCAN+rVV10 is usually too narrow, so it needn't be nearer the real one than the gap without."], "values": {"sites": {"Rb": {"Vzz_1e21_V_per_m2": 0.66, "asymmetry": 0.0, "isotope": "87Rb", "quadrupole_coupling_size_MHz": 2.13, "highest_NQR_line_MHz": 1.06}, "Pa": {"Vzz_1e21_V_per_m2": 11.5, "asymmetry": 0.0, "Vzz_axis": "along c (towards a neighbouring Se)"}, "Se": {"Vzz_1e21_V_per_m2": -1.26, "asymmetry": 0.0}, "S": {"Vzz_1e21_V_per_m2": -1.14, "asymmetry": 0.44, "isotope": "33S", "quadrupole_coupling_size_MHz": 1.91, "highest_NQR_line_MHz": 0.988}}}, "structure": {"cell": {"a": 5.226, "c": 5.499}, "sites": [["Rb", "1a", 0, 0, 0], ["Pa", "1d", 0.5, 0.5, 0.5], ["Se", "1c", 0.5, 0.5, 0], ["S", "2e", 0, 0.5, 0.5]], "relaxed_in": "r²SCAN+rVV10", "starting_structure": "a calculated one from the Alexandria database"}, "ground_state": {"method": "r²SCAN+rVV10", "program": "dft", "energy_above_hull_meV_per_atom": 5, "magnetic_order": "none"}, "run_times": {"this_property": ["r²SCAN+rVV10 single point with electric field gradients (5 atoms, 250 k-points, 800 eV cutoff): 29 s on 4 vCPUs (AMD EPYC)."]}}